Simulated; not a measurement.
{"material": "Mg(0001) on HfN(110) (rock salt structure)", "family": "metal films on conducting carbides and nitrides", "design": {"metal": "Mg(0001)", "substrate": "HfN(110)"}, "interface": "Mg(0001) on HfN(110) (rock salt structure)", "metal_structure": "hcp", "model": "A clean film on a clean face, at 0 K. It is strained to a common cell with at least six of its atoms to a layer, and never to a smaller one or a multiple of that, even where the two lattices match, so it usually meets the face at many different sites. The work of adhesion is the work to part them, or twice the metal's surface energy if that is less. The contact angle follows from it by the Young–Dupré equation.", "method": "r²SCAN+rVV10 with PAW at 450 eV, in the DFT code. The learned potential PET-MAD searched for the face's reconstruction and the film's placing, and DFT relaxed the lowest that it found, with the ceramic's lower half held and the film's outer layers rigid. There is no dipole correction. Each material's crystal and surface energy, and an insulator's band edges, were calculated once beforehand, and aren't among this design's timed runs.", "check_against_measurements": {"summary": "The work of adhesion was compared with published wetting, mostly read at second hand (Samsonov 1980, Xiao 1996, Nicholas 1998, Frage 2002, and others). Nearly all is of liquid drops, whose works were divided by 0.78, the median ratio of the liquids' measured tensions to the calculated surface energies. Only six pairs on these crystals were scored, too few for a verdict. Changes between Ag, Cu, Co and Ni on TiN were 0.89 J/m² off, against 1.68 for predicting none. The one change of substrate was 2.7 J/m² off, against a single doubtful angle for Co on ZrN, so the least change is supported only for a change of metal. On TiN and TiC, Ag, Cu, Co and Sn came out 0.5 to 1.2 J/m² too high. Pairs that reacted in the laboratory or were disputed were left out, though some are allowed here, such as Co on TiC. The angle was not scored, and the height is unchecked. Those six are all on the rock salt structure. Two that were found later, Cu on Mo₂C and Ag on Ti₂SnC, were missed by 0.1 and 0.2 J/m². The second was calculated to wet fully, so its value is just twice silver's surface energy. The other structures are unchecked, as are films of Sb, Bi and compounds.", "properties": {"work of adhesion": {"bar": "missed, with an error in a change of 1.30 J/m² where at most 0.45 was allowed, on 4 independent changes where 8 were needed", "least_change_taken_as_resolved": "1.5 J/m²"}}}, "caution": "Some of these results are doubtful; see the notes after them.", "work_of_adhesion_J_per_m2": 1.33, "work_to_part_J_per_m2": 2.23, "work_to_part_before_sides_relax_J_per_m2": 2.69, "work_to_part_by_PET_MAD_J_per_m2": 2.04, "given_back_as_sides_relax_J_per_m2": {"film": 0.41, "ceramic": 0.04}, "contact_angle_degrees": 0, "metal_surface_energy_J_per_m2": 0.66, "ceramic_surface_energy_mean_of_both_faces_J_per_m2": 3.13, "first_layer_above_highest_ceramic_atom_angstrom": 2.38, "first_layer_to_nearest_ceramic_atom": {"Mg–N": {"least_angstrom": 2.15, "mean_angstrom": 3.0, "film_atoms": 10, "film_atoms_near_the_least": 4, "near_means_within_angstrom": 0.35}, "Mg–Hf": {"least_angstrom": 2.98, "mean_angstrom": 3.07, "film_atoms": 10, "film_atoms_near_the_least": 10, "near_means_within_angstrom": 0.35}}, "in_the_top_angstrom_of_a_cell_of_the_bare_face": "1 Hf and 1 N", "area_angstrom2": 86.5, "film_principal_strains": [0.0027, -0.0175], "angle_as_laid_between_film_shortest_in_plane_bond_and_face_shortest_repeat_degrees": 25.2, "k_mesh": [5, 2, 1], "structure_relaxed_by_PET_MAD": {"cell_angstrom": [[3.193, 4.515, 0.0], [-12.77, 9.03, 0.0], [0.0, 0.0, 29.342]], "elements": ["N", "N", "N", "N", "N", "N", "Hf", "Hf", "Hf", "Hf", "Hf", "Hf", "N", "N", "N", "N", "N", "N", "Hf", "Hf", "Hf", "Hf", "Hf", "Hf", "N", "N", "N", "N", "N", "N", "Hf", "Hf", "Hf", "Hf", "Hf", "Hf", "N", "N", "N", "N", "N", "N", "Hf", "Hf", "Hf", "Hf", "Hf", "Hf", "N", "N", "N", "N", "N", "N", "Hf", "Hf", "Hf", "Hf", "Hf", "Hf", "N", "N", "N", "N", "N", "N", "Hf", "Hf", "Hf", "Hf", "Hf", "Hf", "Mg", "Mg", "Mg", "Mg", "Mg", "Mg", "Mg", "Mg", "Mg", "Mg", "Mg", "Mg", "Mg", "Mg", "Mg", "Mg", "Mg", "Mg", "Mg", "Mg", "Mg", "Mg", "Mg", "Mg", "Mg", "Mg", "Mg", "Mg", "Mg", "Mg", "Mg", "Mg", "Mg", "Mg", "Mg", "Mg", "Mg", "Mg", "Mg", "Mg"], "positions_angstrom": [[-9.58, 11.292, 5.567], [-6.387, 6.777, 5.567], [-9.58, 6.777, 5.567], [-3.194, 6.777, 5.567], [-0.002, 2.262, 5.567], [-3.194, 2.262, 5.567], [-9.579, 9.034, 5.5], [-6.387, 4.519, 5.5], [-6.387, 9.034, 5.5], [-3.194, 4.519, 5.5], [-0.002, 0.004, 5.5], [-0.002, 4.519, 5.5], [-7.983, 9.035, 7.036], [-4.79, 4.52, 7.036], [-4.79, 9.035, 7.036], [-1.598, 4.52, 7.036], [-11.175, 9.035, 7.036], [1.595, 4.52, 7.036], [-7.983, 11.292, 6.962], [-4.791, 6.777, 6.962], [-7.983, 6.777, 6.962], [-1.598, 6.777, 6.962], [1.594, 2.262, 6.962], [-1.598, 2.262, 6.962], [-9.578, 11.288, 8.647], [-6.385, 6.772, 8.647], [-9.578, 6.772, 8.647], [-3.193, 6.772, 8.647], [-0.0, 2.258, 8.647], [-3.193, 2.258, 8.647], [-9.578, 9.03, 8.647], [-6.385, 4.515, 8.647], [-6.385, 9.03, 8.647], [-3.193, 4.515, 8.647], [0.0, 0.0, 8.647], [-0.0, 4.515, 8.647], [-7.994, 9.038, 10.245], [-4.813, 4.517, 10.242], [-4.764, 9.035, 10.243], [-1.582, 4.511, 10.242], [-11.163, 9.036, 10.267], [1.588, 4.512, 10.265], [-7.985, 11.301, 10.278], [-4.792, 6.776, 10.258], [-7.985, 6.78, 10.263], [-1.598, 6.772, 10.26], [1.597, 2.258, 10.273], [-1.596, 2.248, 10.273], [-9.567, 11.29, 11.906], [-6.379, 6.768, 11.855], [-9.569, 6.79, 11.88], [-3.196, 6.778, 11.85], [-0.014, 2.25, 11.894], [-3.202, 2.239, 11.867], [-9.545, 9.043, 11.972], [-6.387, 4.518, 11.971], [-6.378, 9.039, 11.862], [-3.204, 4.51, 11.858], [-0.003, -0.004, 11.938], [-0.037, 4.501, 11.968], [-7.914, 9.042, 13.373], [-4.753, 4.512, 13.364], [-4.823, 9.035, 13.372], [-1.66, 4.502, 13.366], [-11.167, 9.047, 13.402], [1.592, 4.491, 13.393], [-7.945, 11.323, 13.446], [-4.782, 6.778, 13.412], [-7.95, 6.777, 13.418], [-1.62, 6.781, 13.414], [1.582, 2.252, 13.403], [-1.643, 2.224, 13.435], [-8.951, 10.932, 16.254], [-5.846, 11.868, 16.203], [-10.93, 13.353, 15.538], [-8.031, 13.736, 15.572], [-13.157, 15.27, 16.142], [-10.094, 16.162, 16.182], [-16.03, 16.397, 16.097], [-12.795, 18.062, 14.954], [-19.118, 18.066, 14.974], [-15.792, 19.666, 16.065], [-9.236, 12.782, 18.607], [-6.423, 13.916, 18.669], [-11.719, 14.548, 18.637], [-8.773, 15.894, 18.758], [-14.365, 16.369, 18.726], [-11.481, 17.747, 18.417], [-17.016, 18.123, 18.487], [-14.064, 19.48, 18.654], [-6.832, 10.788, 18.768], [-16.651, 21.228, 18.64], [-8.525, 11.023, 21.28], [-5.652, 12.377, 21.28], [-11.079, 12.829, 21.28], [-8.206, 14.183, 21.28], [-13.633, 14.635, 21.28], [-10.76, 15.989, 21.28], [-16.187, 16.441, 21.28], [-13.314, 17.795, 21.28], [-18.741, 18.247, 21.28], [-15.868, 19.601, 21.28], [-9.27, 12.678, 23.842], [-6.397, 14.033, 23.842], [-11.824, 14.484, 23.842], [-8.951, 15.839, 23.842], [-14.378, 16.29, 23.842], [-11.505, 17.645, 23.842], [-16.932, 18.096, 23.842], [-14.059, 19.451, 23.842], [-6.716, 10.872, 23.842], [-16.613, 21.257, 23.842]]}, "structure_relaxed_by_DFT": {"cell_angstrom": [[3.193, 4.515, 0.0], [-12.77, 9.03, 0.0], [0.0, 0.0, 29.342]], "elements": ["N", "N", "N", "N", "N", "N", "Hf", "Hf", "Hf", "Hf", "Hf", "Hf", "N", "N", "N", "N", "N", "N", "Hf", "Hf", "Hf", "Hf", "Hf", "Hf", "N", "N", "N", "N", "N", "N", "Hf", "Hf", "Hf", "Hf", "Hf", "Hf", "N", "N", "N", "N", "N", "N", "Hf", "Hf", "Hf", "Hf", "Hf", "Hf", "N", "N", "N", "N", "N", "N", "Hf", "Hf", "Hf", "Hf", "Hf", "Hf", "N", "N", "N", "N", "N", "N", "Hf", "Hf", "Hf", "Hf", "Hf", "Hf", "Mg", "Mg", "Mg", "Mg", "Mg", "Mg", "Mg", "Mg", "Mg", "Mg", "Mg", "Mg", "Mg", "Mg", "Mg", "Mg", "Mg", "Mg", "Mg", "Mg", "Mg", "Mg", "Mg", "Mg", "Mg", "Mg", "Mg", "Mg", "Mg", "Mg", "Mg", "Mg", "Mg", "Mg", "Mg", "Mg", "Mg", "Mg", "Mg", "Mg"], "positions_angstrom": [[-9.58, 11.292, 5.567], [-6.387, 6.777, 5.567], [-9.58, 6.777, 5.567], [-3.194, 6.777, 5.567], [-0.002, 2.262, 5.567], [-3.194, 2.262, 5.567], [-9.579, 9.034, 5.5], [-6.387, 4.519, 5.5], [-6.387, 9.034, 5.5], [-3.194, 4.519, 5.5], [-0.002, 0.004, 5.5], [-0.002, 4.519, 5.5], [-7.983, 9.035, 7.036], [-4.79, 4.52, 7.036], [-4.79, 9.035, 7.036], [-1.598, 4.52, 7.036], [-11.175, 9.035, 7.036], [1.595, 4.52, 7.036], [-7.983, 11.292, 6.962], [-4.791, 6.777, 6.962], [-7.983, 6.777, 6.962], [-1.598, 6.777, 6.962], [1.594, 2.262, 6.962], [-1.598, 2.262, 6.962], [-9.578, 11.288, 8.647], [-6.385, 6.772, 8.647], [-9.578, 6.772, 8.647], [-3.193, 6.772, 8.647], [0.0, 2.258, 8.647], [-3.193, 2.258, 8.647], [-9.578, 9.03, 8.647], [-6.385, 4.515, 8.647], [-6.385, 9.03, 8.647], [-3.193, 4.515, 8.647], [0.0, 0.0, 8.647], [0.0, 4.515, 8.647], [-7.984, 9.035, 10.251], [-4.799, 4.512, 10.246], [-4.777, 9.03, 10.247], [-1.591, 4.505, 10.249], [-11.165, 9.031, 10.269], [1.588, 4.507, 10.268], [-7.987, 11.296, 10.299], [-4.788, 6.771, 10.28], [-7.982, 6.775, 10.286], [-1.594, 6.767, 10.284], [1.598, 2.254, 10.298], [-1.587, 2.243, 10.3], [-9.564, 11.288, 11.892], [-6.376, 6.772, 11.846], [-9.563, 6.784, 11.865], [-3.195, 6.775, 11.842], [-0.012, 2.25, 11.895], [-3.199, 2.243, 11.864], [-9.545, 9.041, 11.952], [-6.383, 4.517, 11.944], [-6.372, 9.036, 11.865], [-3.199, 4.509, 11.861], [0.001, -0.004, 11.928], [-0.03, 4.499, 11.952], [-7.915, 9.035, 13.379], [-4.754, 4.512, 13.361], [-4.816, 9.031, 13.366], [-1.655, 4.511, 13.365], [-11.165, 9.039, 13.39], [1.586, 4.493, 13.393], [-7.937, 11.304, 13.419], [-4.78, 6.774, 13.385], [-7.948, 6.778, 13.396], [-1.618, 6.777, 13.394], [1.599, 2.254, 13.385], [-1.635, 2.224, 13.425], [-9.052, 10.933, 16.234], [-5.893, 11.913, 16.184], [-11.058, 13.327, 15.55], [-8.146, 13.723, 15.522], [-13.188, 15.297, 16.168], [-10.158, 16.1, 16.219], [-16.056, 16.39, 16.111], [-12.795, 18.072, 14.978], [-19.099, 18.056, 15.005], [-15.822, 19.646, 16.063], [-9.237, 12.791, 18.581], [-6.432, 13.916, 18.666], [-11.722, 14.547, 18.631], [-8.753, 15.901, 18.725], [-14.38, 16.375, 18.71], [-11.495, 17.756, 18.388], [-17.038, 18.119, 18.478], [-14.083, 19.465, 18.614], [-6.836, 10.786, 18.728], [-16.655, 21.241, 18.593], [-8.518, 11.025, 21.225], [-5.644, 12.379, 21.225], [-11.072, 12.831, 21.225], [-8.198, 14.185, 21.225], [-13.626, 14.637, 21.225], [-10.752, 15.991, 21.225], [-16.18, 16.443, 21.225], [-13.306, 17.797, 21.225], [-18.734, 18.249, 21.225], [-15.861, 19.603, 21.225], [-9.262, 12.68, 23.788], [-6.389, 14.035, 23.788], [-11.817, 14.486, 23.788], [-8.943, 15.841, 23.788], [-14.371, 16.292, 23.788], [-11.497, 17.647, 23.788], [-16.925, 18.098, 23.788], [-14.052, 19.453, 23.788], [-6.708, 10.874, 23.788], [-16.606, 21.259, 23.788]]}, "work_of_adhesion_is_capped": "The calculated work to part is larger than the metal's own work of cohesion, so the work of adhesion is the latter. The work to part is the interface's, and a margin of under about 0.1 J/m² doesn't settle which would break first.", "notes_on_the_results": {"warnings": ["The first layer's atoms have moved sideways against one another by 0.5 Å in rms, so that layer has turned or rearranged under the rest of the film, and the results are for that structure. In PET-MAD this placing takes 2.04 J/m² to part, against a median of 2.07 for all 16."]}, "run_times": ["search of a film's placings with PET-MAD (112 atoms): 101 s on 16 vCPUs (AMD EPYC).", "r²SCAN+rVV10 relaxation of a slab, 5 runs (40 to 112 atoms): 41 to 251 s each on 16 vCPUs (AMD EPYC, Intel Xeon)."]}